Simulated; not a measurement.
{"material": "ZrO2 with Ge on 6.25% of the cation sites, as a (001) film at -1% biaxial strain", "wanted": "its permittivity, stiffness and piezoelectric constants", "series": ["Fluorite oxides with 2 Ge on cation sites, in a cell of 32 formula units, as a (001) film at -1% strain: the host changes", "ZrO2 with 2 X on cation sites, in a cell of 32 formula units, as a (001) film at -1% strain: the element X changes", "ZrO2 with 2 Ge on cation sites, in a cell of 32 formula units, as a (001) film: the strain changes"], "method": "Plane-wave PAW DFT in our DFT code, at 0 K, in a neutral periodic cell of 32 formula units, Zr30Ge2O64, with a smooth cutoff centred at 570 eV (510 in HSE06). Structures were searched with the learned potential PET-MAD, and relaxed on the forces of r²SCAN+rVV10. The cations are in one fixed quasi-random arrangement. The search for the tetragonal phase leans against forms in which Hf and Zr lose their eighth bond, so such a form can lie lower. The film is a bulk cell with no surfaces, whose plane is held at this strain from the same composition's stress-free polar phase (positive is tensile). It can stretch and shear out of that plane. The other phases are clamped to that plane, each in the lowest of the orientations that fit it best. One that wasn't found may last in an orientation that fits less well. Values in r²SCAN, PBEsol and LDA are each relaxed again in that functional, on its own lattice. Gaps are between the last filled and the first empty level on four k-points that include Γ, after a search for lower electronic states, and HSE06's are on the r²SCAN+rVV10 structures. Optical permittivities and Born charges are by perturbation theory, on k-points that our DFT code refines. The ions' harmonic response, the stiffness and the Berry phases are by finite differences on the k-point (¼, ¼, ¼).", "definitions": "Permittivities are relative and at fixed strain, stiffnesses are at fixed field, and piezoelectric constants are the proper ones. All are those of one domain, with no part from moving walls, hopping defects or a change of phase. Axes 1, 2 and 3 are x, y and z, which lie along or near each cell's a, b and c. In the polar phase a is the long axis, and c points along the polarisation as counted from the fluorite structure. The tetragonal phase has a cell like the fluorite's, and its fourfold axis is that of its largest shift, which is usually a. d33f is along the normal of the film, with the plane across it clamped. A mean is a third of the trace. Stiffnesses are the slopes of the stress in the strained state, and C13 is that of σ3. The effective polar frequency is that at which one vibration with all the Born charges' strength would give the ions' part of the permittivity. The shifts are means along axis 3, for a field or a strain along it, and linearity is tested only there. Coordinations are Hoppe's effective ones.", "known_errors": ["Mean errors of r²SCAN+rVV10 against measurements at room temperature, with marks that were set beforehand: monoclinic and polar fluorites' static permittivity, 17% on 4 values (mark 25%); bulk yttria-stabilised zirconia's static permittivity, 21% on 4 values (mark 20%) and 44% on 1 change with doping, which misses; doped tetragonal and cubic films' static permittivity, 41% on 6 values (mark 25%), which misses; yttria-stabilised zirconia's optical permittivity, 9% on 1 value (mark 10%).", "For HfO2 and its alloys alone, the sizes were off by these amounts: static permittivity −31 to +145% (8 values).", "For ZrO2 and its alloys alone, the sizes were off by these amounts: static permittivity −11 to +27% (6 values); optical permittivity +9% (1 value).", "Laboratories differ by up to about half on these permittivities. Stiffnesses, piezoelectric constants, strained films and uncompensated vacancies weren't checked against measurements.", "Against denser k-meshes, in one or two doped cells, the semilocal permittivities, stiffnesses and e33 moved by 0.2% at most, and the shears' e by under 2%, but the one k-point splits tetragonal HfO2's two equal principal values by up to 6%.", "In 16 polar cells VASP, along our DFT code's patterns of shifts, differed on average by 2.9% in the ions' part of ε33, 3.7% in e33 and 0.6% in C33.", "In 3 doped hafnias, the standard deviation between two or three quasi-random arrangements was 0 to 2% in the monoclinic phase's mean static permittivity, 1 to 5% in the polar one's, 18 to 39% in the tetragonal one's and 7 to 43% in e33.", "In 5 doped zirconias, the standard deviation between two or three quasi-random arrangements was 0 to 1% in the monoclinic phase's mean static permittivity, 1 to 10% in the polar one's, 2 to 7% in the tetragonal one's and 3 to 32% in e33."], "phases": {"polar orthorhombic (Pca2₁)": {"mean_static_permittivity": {"r²SCAN+rVV10": 25.5, "r²SCAN": 26.6, "PBEsol": 26.5, "LDA": 24.9}, "static_permittivity_normal_to_the_film": {"r²SCAN+rVV10": 30.1, "r²SCAN": 31.4, "PBEsol": 30.4, "LDA": 28.7}, "static_permittivity_11_22_33": {"r²SCAN+rVV10": [19.9, 26.5, 30.1], "r²SCAN": [20.3, 28.1, 31.4], "PBEsol": [21.0, 28.0, 30.4], "LDA": [19.9, 26.0, 28.7]}, "mean_optical_permittivity": {"r²SCAN+rVV10": 5.0, "r²SCAN": 4.98, "PBEsol": 5.47, "LDA": 5.45}, "e33_C_per_m2": {"r²SCAN+rVV10": -1.62, "r²SCAN": -1.47, "PBEsol": -1.49, "LDA": -1.72}, "e31_C_per_m2": {"r²SCAN+rVV10": -1.86, "r²SCAN": -2.13, "PBEsol": -1.68, "LDA": -1.26}, "e32_C_per_m2": {"r²SCAN+rVV10": -2.23, "r²SCAN": -2.17, "PBEsol": -2.06, "LDA": -2.06}, "e15_C_per_m2": {"r²SCAN+rVV10": -0.25, "r²SCAN": -0.33, "PBEsol": -0.24, "LDA": -0.13}, "e24_C_per_m2": {"r²SCAN+rVV10": 0.94, "r²SCAN": 0.97, "PBEsol": 0.97, "LDA": 0.99}, "d33f_pm_per_V": {"r²SCAN+rVV10": -4.09, "r²SCAN": -3.71, "PBEsol": -3.89, "LDA": -4.34}, "C11_C22_C33_GPa": {"r²SCAN+rVV10": [357, 382, 397], "r²SCAN": [331, 381, 397], "PBEsol": [351, 371, 384], "LDA": [392, 390, 399]}, "C23_C13_C12_GPa": {"r²SCAN+rVV10": [138, 110, 148], "r²SCAN": [138, 101, 137], "PBEsol": [136, 113, 149], "LDA": [143, 131, 170]}, "C44_C55_C66_GPa": {"r²SCAN+rVV10": [83, 75, 117], "r²SCAN": [81, 66, 109], "PBEsol": [78, 73, 113], "LDA": [82, 82, 124]}, "gap_eV": {"r²SCAN+rVV10": 4.27, "r²SCAN": 4.29, "PBEsol": 3.63, "LDA": 3.65, "HSE06": 5.41}, "lattice_constants_A": {"r²SCAN+rVV10": [5.243, 4.992, 5.1], "r²SCAN": [5.265, 5.003, 5.112], "PBEsol": [5.226, 4.982, 5.091], "LDA": [5.176, 4.948, 5.054]}, "what_explains_them_in_r²SCAN+rVV10": {"angles_deg": [90.8, 90.0, 90.0], "volume_per_cation_site_A3": 33.37, "density_g_per_cm3": 6.074, "by_element": {"Ge": {"coordination": 5.7, "bond_A": 1.92, "bader_charge_e": 2.52, "mean_born_charge_e": 4.47, "shift_against_O_pm_per_MV_per_cm": 0.51, "shift_against_O_pm_per_percent_of_strain": -0.46}, "Zr": {"coordination": 6.6, "bond_A": 2.131, "bader_charge_e": 2.69, "mean_born_charge_e": 5.36, "shift_against_O_pm_per_MV_per_cm": 1.08, "shift_against_O_pm_per_percent_of_strain": -1.21}, "O": {"coordination": 3.2, "bond_A": 2.111, "bader_charge_e": -1.34, "mean_born_charge_e": -2.65}}, "mean_stress_in_the_plane_GPa": -4.1, "anions'_mean_polar_shift_A": 0.247, "effective_polar_frequency_per_cm": 302, "ions'_part_of_the_permittivity_33": {"linear": 25.1, "between fields of ±1 MV/cm": 25.2}, "with_the_ions_clamped": {"e33_C_per_m2": 0.62, "C33_GPa": 443}, "ions'_part_of_e33_C_per_m2": {"linear": -2.24, "between strains of ±0.5%": -2.24}}}, "tetragonal (P4₂/nmc)": {"orientation": "It has its fourfold axis in the film's plane.", "mean_static_permittivity": {"r²SCAN+rVV10": 38.2, "r²SCAN": 40.8, "PBEsol": 41.0, "LDA": 35.1}, "static_permittivity_normal_to_the_film": {"r²SCAN+rVV10": 49.4, "r²SCAN": 53.1, "PBEsol": 52.9, "LDA": 42.4}, "static_permittivity's_principal_values": {"r²SCAN+rVV10": [18.7, 46.2, 49.6], "r²SCAN": [18.4, 50.5, 53.6], "PBEsol": [20.1, 49.5, 53.3], "LDA": [20.7, 41.6, 42.9]}, "mean_optical_permittivity": {"r²SCAN+rVV10": 5.02, "r²SCAN": 4.99, "PBEsol": 5.5, "LDA": 5.49}, "gap_eV": {"r²SCAN+rVV10": 4.73, "r²SCAN": 4.75, "PBEsol": 4.17, "LDA": 4.19, "HSE06": 5.88}, "lattice_constants_A": {"r²SCAN+rVV10": [5.243, 4.992, 5.092], "r²SCAN": [5.265, 5.003, 5.104], "PBEsol": [5.226, 4.982, 5.081], "LDA": [5.176, 4.948, 5.04]}, "share_of_Hf_and_Zr_with_eight_bonds_of_those_that_vacancies_allow": {"r²SCAN+rVV10": 1.0, "r²SCAN": 1.0, "PBEsol": 1.0, "LDA": 1.0}, "what_explains_them_in_r²SCAN+rVV10": {"angles_deg": [90.0, 89.4, 90.0], "volume_per_cation_site_A3": 33.31, "density_g_per_cm3": 6.084, "by_element": {"Ge": {"coordination": 4.0, "bond_A": 1.795, "bader_charge_e": 2.49, "mean_born_charge_e": 3.93, "shift_against_O_pm_per_MV_per_cm": 0.75}, "Zr": {"coordination": 6.5, "bond_A": 2.137, "bader_charge_e": 2.7, "mean_born_charge_e": 5.42, "shift_against_O_pm_per_MV_per_cm": 1.83}, "O": {"coordination": 3.0, "bond_A": 2.098, "bader_charge_e": -1.34, "mean_born_charge_e": -2.66}}, "mean_stress_in_the_plane_GPa": -2.4, "anions'_mean_tetragonal_shift_along_a_b_c_A": [0.29, 0.0, 0.08], "effective_polar_frequency_per_cm": 237, "ions'_part_of_the_permittivity_33": {"linear": 44.1, "between fields of ±1 MV/cm": 44.2}}}, "monoclinic (P2₁/c)": {"orientation": "It has its long axis (when stress-free) along the film's normal and its twofold axis in the film's plane.", "mean_static_permittivity": {"r²SCAN+rVV10": 19.6, "r²SCAN": 20.1, "PBEsol": 20.4, "LDA": 19.2}, "static_permittivity_normal_to_the_film": {"r²SCAN+rVV10": 16.4, "r²SCAN": 17.0, "PBEsol": 17.0, "LDA": 16.1}, "static_permittivity's_principal_values": {"r²SCAN+rVV10": [16.3, 21.0, 21.5], "r²SCAN": [16.9, 21.7, 21.8], "PBEsol": [16.9, 21.8, 22.5], "LDA": [15.9, 20.4, 21.4]}, "mean_optical_permittivity": {"r²SCAN+rVV10": 4.89, "r²SCAN": 4.85, "PBEsol": 5.31, "LDA": 5.3}, "gap_eV": {"r²SCAN+rVV10": 3.88, "r²SCAN": 3.91, "PBEsol": 3.3, "LDA": 3.31, "HSE06": 4.98}, "lattice_constants_A": {"r²SCAN+rVV10": [5.243, 4.992, 5.313], "r²SCAN": [5.265, 5.003, 5.341], "PBEsol": [5.226, 4.982, 5.317], "LDA": [5.176, 4.948, 5.269]}, "what_explains_them_in_r²SCAN+rVV10": {"angles_deg": [97.8, 90.0, 90.0], "volume_per_cation_site_A3": 34.44, "density_g_per_cm3": 5.886, "by_element": {"Ge": {"coordination": 5.7, "bond_A": 1.927, "bader_charge_e": 2.52, "mean_born_charge_e": 4.49, "shift_against_O_pm_per_MV_per_cm": 0.57}, "Zr": {"coordination": 6.6, "bond_A": 2.131, "bader_charge_e": 2.68, "mean_born_charge_e": 5.29, "shift_against_O_pm_per_MV_per_cm": 0.46}, "O": {"coordination": 3.3, "bond_A": 2.115, "bader_charge_e": -1.33, "mean_born_charge_e": -2.62}}, "mean_stress_in_the_plane_GPa": -2.0, "effective_polar_frequency_per_cm": 351, "ions'_part_of_the_permittivity_33": {"linear": 11.8, "between fields of ±1 MV/cm": 11.8}}}}, "changes": {"from": "ZrO2 with Ge on 6.25% of the cation sites, as a (001) film at 0% biaxial strain", "the polar phase's static permittivity normal to the film": {"r²SCAN+rVV10": -1.0, "r²SCAN": -0.9, "PBEsol": -1.0, "LDA": -0.5, "methods_agree_on_the_sign": "yes"}, "the polar phase's e33, in C/m²": {"r²SCAN+rVV10": 0.26, "r²SCAN": 0.27, "PBEsol": 0.27, "LDA": 0.23, "methods_agree_on_the_sign": "yes"}, "the polar phase's d33 with its plane clamped, in pm/V": {"r²SCAN+rVV10": 0.87, "r²SCAN": 0.9, "PBEsol": 0.92, "LDA": 0.79, "methods_agree_on_the_sign": "yes"}, "the tetragonal phase's static permittivity normal to the film, with its fourfold axis in the film's plane": {"r²SCAN+rVV10": 0.7, "PBEsol": 1.3, "LDA": -4.7, "methods_agree_on_the_sign": "no", "note": "In at least one method the other case's tetragonal cell is far from its pure phase."}, "the monoclinic phase's static permittivity normal to the film, with its long axis (when stress-free) along the film's normal and its twofold axis in the film's plane": {"r²SCAN+rVV10": -0.5, "r²SCAN": -0.5, "PBEsol": -0.6, "LDA": -0.3, "methods_agree_on_the_sign": "yes"}}, "r²SCAN+rVV10_structure_of_the_polar_phase": {"cell_A": [[10.486, 0.0, 0.0], [0.0, 9.983, 0.0], [0.008, -0.142, 10.2]], "fractional_positions": {"Ge": "0.9675 0.0035 0.9894; 0.7814 0.5039 0.7336", "Zr": "0.9839 0.9909 0.5009; 0.0126 0.7659 0.7572; 0.0189 0.7614 0.2469; 0.9792 0.4906 0.9972; 0.9920 0.4965 0.4967; 0.0104 0.2575 0.7449; 0.0148 0.2524 0.2475; 0.7609 0.9910 0.7506; 0.7685 0.9948 0.2438; 0.7365 0.7480 0.9920; 0.7358 0.7608 0.4972; 0.7687 0.4891 0.2549; 0.7300 0.2625 0.9972; 0.7387 0.2643 0.5077; 0.4903 0.9888 0.0005; 0.4867 0.9921 0.5024; 0.5115 0.7492 0.7472; 0.5188 0.7551 0.2500; 0.4792 0.4869 0.0066; 0.4844 0.4934 0.5034; 0.5112 0.2594 0.7534; 0.5192 0.2585 0.2565; 0.2652 0.9921 0.7566; 0.2707 0.9894 0.2528; 0.2366 0.7570 0.0041; 0.2341 0.7607 0.5045; 0.2601 0.4927 0.7527; 0.2636 0.4871 0.2521; 0.2314 0.2481 0.9991; 0.2373 0.2565 0.5001", "O": "0.8608 0.8619 0.8740; 0.8831 0.8570 0.6230; 0.8654 0.8557 0.3682; 0.9091 0.8749 0.1143; 0.9249 0.5948 0.8171; 0.8160 0.5927 0.5756; 0.9338 0.5926 0.3249; 0.8201 0.5957 0.0815; 0.8411 0.3748 0.8631; 0.8891 0.3686 0.6244; 0.8695 0.3537 0.3744; 0.8842 0.3524 0.1187; 0.9300 0.0968 0.8343; 0.8232 0.1000 0.5845; 0.9336 0.0905 0.3261; 0.8193 0.0901 0.0633; 0.6121 0.8801 0.8703; 0.6344 0.8971 0.6220; 0.6174 0.8960 0.3718; 0.6472 0.8845 0.1204; 0.6841 0.6361 0.8138; 0.5669 0.6639 0.5665; 0.6837 0.6566 0.3231; 0.5685 0.6552 0.0687; 0.5932 0.3737 0.8927; 0.6485 0.4033 0.6474; 0.6196 0.3952 0.3862; 0.6343 0.3945 0.1335; 0.6758 0.1509 0.8268; 0.5703 0.1663 0.5717; 0.6884 0.1605 0.3261; 0.5734 0.1508 0.0842; 0.3612 0.8554 0.8764; 0.3846 0.8574 0.6280; 0.3684 0.8534 0.3775; 0.3979 0.8572 0.1252; 0.4275 0.5901 0.8274; 0.3191 0.5950 0.5782; 0.4340 0.5874 0.3223; 0.3139 0.5895 0.0790; 0.3511 0.3572 0.8767; 0.3867 0.3596 0.6273; 0.3672 0.3563 0.3784; 0.3837 0.3487 0.1282; 0.4309 0.0921 0.8280; 0.3193 0.0917 0.5768; 0.4356 0.0924 0.3280; 0.3193 0.0860 0.0715; 0.1001 0.9041 0.8980; 0.1320 0.8974 0.6352; 0.1174 0.8947 0.3829; 0.1565 0.8714 0.1436; 0.1764 0.6643 0.8238; 0.0674 0.6624 0.5778; 0.1807 0.6529 0.3316; 0.0670 0.6513 0.0722; 0.1033 0.3921 0.8708; 0.1374 0.3944 0.6220; 0.1165 0.3902 0.3724; 0.1325 0.3830 0.1216; 0.1791 0.1611 0.8166; 0.0676 0.1603 0.5698; 0.1840 0.1582 0.3200; 0.0641 0.1342 0.0695"}}, "run_times": ["one phase's search with PET-MAD, and its r²SCAN+rVV10 relaxations in our DFT code, 3 runs (96 atoms): 198 to 278 s each on 4 vCPUs (AMD EPYC).", "one phase's search with PET-MAD, and its r²SCAN+rVV10 relaxations in our DFT code, 3 runs (96 atoms): 180 to 266 s each on 8 vCPUs (AMD EPYC).", "one phase's r²SCAN+rVV10 relaxations in our DFT code as a clamped film, with starts and steps from PET-MAD, 3 runs (96 atoms): 210 to 305 s each on 8 vCPUs (AMD EPYC).", "r²SCAN+rVV10 relaxations and responses to fields and strains, for 3 phases, in our DFT code (96 atoms): 3,382 s on 16 vCPUs (AMD EPYC).", "the phases relaxed again in r²SCAN, in our DFT code, with steps from PET-MAD (96 atoms): 346 s on 8 vCPUs (AMD EPYC).", "r²SCAN relaxations and responses to fields and strains, for 3 phases, in our DFT code (96 atoms): 2,568 s on 16 vCPUs (AMD EPYC).", "the phases relaxed again in PBEsol, in our DFT code, with steps from PET-MAD (96 atoms): 190 s on 8 vCPUs (AMD EPYC).", "PBEsol relaxations and responses to fields and strains, for 3 phases, in our DFT code (96 atoms): 1,346 s on 16 vCPUs (AMD EPYC).", "the phases relaxed again in LDA, in our DFT code, with steps from PET-MAD (96 atoms): 165 s on 8 vCPUs (AMD EPYC).", "LDA relaxations and responses to fields and strains, for 3 phases, in our DFT code (96 atoms): 1,351 s on 16 vCPUs (AMD EPYC).", "HSE06 single points in our DFT code, with a search for lower electronic states (96 atoms): 22 s on one H200."]}